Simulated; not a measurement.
{"formula": "CeFe2Al8", "space_group": "Pbam", "property": "magnetic ground state among collinear orders", "method": {"name": "r²SCAN", "program": "dft", "known_error": "On compounds of Ce, Yb and the actinides in our tests, it told rightly whether a magnet has a net moment or is an antiferromagnet in 29 of 41, and gave moments to 30 of 43 that have no magnetic order. Its competing phases and elements may have used any of our builds. Put on one zero, their energies agreed within 0.13 meV per atom in nine of ten, but about one magnetic run in fifty ended in another state."}, "notes": ["The moments are spins alone, and a site's is that within a sphere whose radius is about 0.4 of its atom's shortest bond.", "A label such as Fe1 counts that element's sites, in the structure's order.", "r²SCAN leaves the 4f electron of trivalent Ce at the Fermi level, which can make an insulator a metal. A partly filled 4f shell has several states in r²SCAN, and a calculation can end in one that is up to 0.1 eV per atom above the lowest.", "Plain r²SCAN's moments in the antiferromagnetic metals that we tested were about right where the measured ones are large, but 1 to 2 μB too high where those are about 2 μB or less. Plain r²SCAN also gives moments, small or large, to many metals that have no magnetic order.", "The moment on Ce is the spin alone, without the orbital moment, which opposes the spin and is usually larger."], "caution": "Some of these results are doubtful; see the notes after them.", "values": {"magnetic_order": "antiferromagnetic", "kind_of_order_is_decided_in_this_method": true, "net_moment_μB_per_formula_unit": 0.0, "site_moments_μB": {"Ce": [0.85, -0.85], "Fe1": [1.67, -1.67], "Fe2": [0.9, -0.9], "Al4": [0.03, -0.03]}, "list_of_orders": [{"order": "the ground state's order (spins opposed in none of the Fe1–Fe1 pairs at 2.61 Å, all at 4.04 Å, none of the Fe1–Fe2 pairs at 4.69 Å, none at 4.76 Å, none of the Ce–Ce pairs at 6.51 Å, none of the Ce–Fe2 pairs at 3.93 Å and none of the Ce–Fe1 pairs at 4.04 Å)", "energy_meV_per_magnetic_atom": -17.5}, {"order": "spins opposed in none of the Fe1–Fe1 pairs at 2.61 Å, none at 4.04 Å, all of the Fe1–Fe2 pairs at 4.69 Å, none at 4.76 Å, 2/3 of the Ce–Ce pairs at 6.51 Å, none of the Ce–Fe2 pairs at 3.93 Å and all of the Ce–Fe1 pairs at 4.04 Å (0.2 to 1.6 μB on only 3/4 of the Fe)", "energy_meV_per_magnetic_atom": -4.9}, {"order": "spins opposed in none of the Fe1–Fe1 pairs at 2.61 Å, all at 4.04 Å, none of the Fe1–Fe2 pairs at 4.69 Å, none at 4.76 Å, none of the Ce–Ce pairs at 6.51 Å, all of the Ce–Fe2 pairs at 3.93 Å and all of the Ce–Fe1 pairs at 4.04 Å", "energy_meV_per_magnetic_atom": -4.9}, {"order": "spins opposed in none of the Fe1–Fe1 pairs at 2.61 Å, none at 4.04 Å, none of the Ce–Ce pairs at 6.51 Å and all of the Ce–Fe1 pairs at 4.04 Å (1.5 μB on only half of the Fe)", "energy_meV_per_magnetic_atom": 0}, {"order": "spins opposed in all of the Fe1–Fe1 pairs at 2.61 Å, all at 4.04 Å, none of the Fe1–Fe2 pairs at 4.69 Å, half at 4.76 Å, 1/3 of the Ce–Ce pairs at 6.51 Å, none of the Ce–Fe2 pairs at 3.93 Å and none of the Ce–Fe1 pairs at 4.04 Å (0.4 to 1.5 μB on Fe)", "energy_meV_per_magnetic_atom": 27}]}, "structure": {"cell": {"a": 12.427, "b": 14.266, "c": 4.042}, "sites": [["Ce", "4g", 0.1602, 0.1805, 0], ["Fe", "4g", 0.032, 0.587, 0], ["Fe", "4g", 0.1482, 0.9012, 0], ["Al", "2a", 0, 0, 0], ["Al", "2d", 0, 0.5, 0.5], ["Al", "4g", 0.0925, 0.7453, 0], ["Al", "4g", 0.1679, 0.4532, 0], ["Al", "4h", 0.0247, 0.8677, 0.5], ["Al", "4h", 0.0488, 0.3205, 0.5], ["Al", "4h", 0.1589, 0.6211, 0.5], ["Al", "4h", 0.1668, 0.0065, 0.5], ["Al", "4h", 0.2324, 0.8265, 0.5]], "relaxed_in": "r²SCAN", "starting_structure": "a calculated one from the Materials Project"}, "ground_state": {"method": "r²SCAN", "program": "dft", "energy_above_hull_meV_per_atom": 0}, "notes_on_the_results": {"notes": ["By their coarse meshes of k-points, the list's energies can be several meV off.", "Fe spins are parallel out to 2.61 Å, and opposed in all of the Fe1–Fe1 pairs at 4.04 Å and in all of the Fe2–Fe2 pairs at 4.04 Å. Ce spins are opposed in all of the Ce–Ce pairs at 4.04 Å. The spins form alternating (001) layers, 4.0 Å apart.", "This is the lowest state found from 55 collinear starts. The list's distances and energies, per Ce or Fe atom, are from rougher runs with fewer k-points, on the structure relaxed from parallel spins. With the two compared states relaxed and with the full k-points, this state lies 18.6 meV per Ce or Fe atom below the state that parallel spins led to. Some spins of a parallel start turned over by themselves, so there is no relaxed parallel state to compare with. The list leaves out further states, from −3.9 up."]}}